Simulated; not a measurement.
{"formula": "SrRu2O6", "space_group": "P6_3/mcm", "property": "surface energy and band edges", "of": {"face": "(1 0 -1 0)", "termination": "half a plane of SrO2, with Ru at 1.50 Å beneath it as cut"}, "method": {"name": "r²SCAN on a slab, with HSE06 for the band edges that are marked so", "program": "dft", "known_error": "Magnets with a gap are untested, and on ten faces of other crystals ionisation energies were on average 0.8 eV too low in r²SCAN and 0.4 eV off in HSE06, and up to 1.7 and 1.1 too low."}, "notes": ["The slab was started in the crystal's magnetic order, and no other was tried at the face.", "The band edges are the crystal's own, and leave out the face's states in the gap.", "The moments are sizes, for each element's outermost atoms, however deep those lie. Each is within a sphere whose radius is about 0.4 of its atom's shortest bond, so a change in that bond at the face changes the value by that alone.", "The cut leaves half of one plane on each side, and a face that ends in a whole plane can have very different values.", "The cut breaks 7.3 Ru–O (1.94 Å) and 7.3 Sr–O (2.53 Å) bonds per nm², for the two new faces together.", "The slab's atoms weren't shaken in DFT, so any distortion that orders the orbitals at the face may have been missed. In our tests with a U on six faces whose ions have a choice of orbitals, shaking lowered two surface energies, by 12 and 23%.", "The slab is bare and stoichiometric. A learned potential (PET-OMat) chose its cut and starting positions, from which r²SCAN relaxed it, with its middle held. A reconstruction may have been missed.", "The remaining notes are on the crystal's structure and ground state.", "r²SCAN can choose the wrong magnetic order, or give one to a crystal that really has none."], "caution": "Some of these results are doubtful; see the notes after them.", "values": {"surface_energy_J_per_m2": 1.18, "ionisation_energy_eV": 5.97, "electron_affinity_eV": 4.91, "ionisation_energy_hse06_eV": 6.97, "electron_affinity_hse06_eV": 4.63, "gap_at_face_eV": 0.69, "filled_surface_states_above_valence_top_eV": 0.37, "tensile_surface_stress_averaged_over_directions_N_per_m": -0.7, "outer_atoms_move_out_from_slab_middle_A": {"O": 0.02, "Sr": -0.69}, "moment_within_spheres_of_topmost_atoms_μB": {"Ru": 1.16}, "their_moment_within_spheres_in_the_crystal_μB": {"Ru": 1.41}}, "structure": {"cell": {"a": 5.203, "c": 10.598}, "sites": [["Sr", "2a", 0, 0, 0.25], ["Ru", "4d", "1/3", "2/3", 0], ["O", "12k", 0.3779, 0, 0.0994]], "relaxed_in": "r²SCAN", "starting_structure": "a calculated one from the Open Quantum Materials Database", "slab": {"atoms": 90, "thickness_A": 22.5, "surface_cell": {"a": 5.2, "b": 10.6, "gamma": 90.0}}}, "ground_state": {"method": "r²SCAN", "program": "dft", "energy_above_hull_meV_per_atom": 0, "magnetic_order": "antiferromagnetic"}, "notes_on_the_results": {"notes": ["Another cut of this face, which the learned potential puts about as low or lower, wasn't calculated to the end or failed a check.", "The remaining notes are on the crystal's structure and ground state.", "Without a U, the gap in r²SCAN of a compound with moments on an open d shell can be several times too narrow.", "The ground state leaves out spin–orbit coupling, which is strong on Ru, and can change or remove the moments, and with them the order and any gap."]}, "run_times": {"this_property": ["The learned potential PET-OMat, first guess at the structure, which DFT may not use (18 atoms): 8 s on 4 vCPUs (AMD EPYC).", "The learned potential PET-OMat, screening and relaxations of candidate slabs, 4 runs: from 64 s (at most 96 atoms, 1 face) to 7.0 min (at most 96 atoms, 10 faces) on 16 vCPUs (AMD EPYC), summing to 14 min.", "r²SCAN relaxation in a fixed cell, 8 runs (spin-polarised, cell with vacuum): from 49 s (36 atoms, 8 k-points, 6 steps) to 5.4 min (108 atoms, 10 k-points, 8 steps) on 16 vCPUs (AMD EPYC), summing to 21 min.", "r²SCAN single point, 14 runs (spin-polarised): from 24 s (36 atoms, 8 k-points, cell with vacuum) to 3.6 min (108 atoms, 18 k-points, cell with vacuum) on 16 vCPUs (AMD EPYC), summing to 20 min.", "r²SCAN single point, 2 runs (18 atoms, spin-polarised): 78 s (144 k-points) and 2.3 min (180 k-points) on 4 vCPUs (AMD EPYC).", "r²SCAN single point with band energies, 4 runs (spin-polarised, cell with vacuum): from 4.2 min (90 atoms, 18 k-points, bands at 18 k-points) to 8.1 min (108 atoms, 18 k-points, bands at 18 k-points) on 16 vCPUs (AMD EPYC), summing to 24 min.", "r²SCAN single point with band energies (18 atoms, 32 k-points, bands at 1 k-point, spin-polarised): 18 s on 4 vCPUs (AMD EPYC).", "HSE06 single point with band energies (18 atoms, 32 k-points, bands at 1 k-point, spin-polarised): 52 s on 16 vCPUs (AMD EPYC).", "HSE06 single point, 4 runs (8 k-points, spin-polarised, cell with vacuum): from 2.8 min (36 atoms) to 14 min (72 atoms) on 16 vCPUs (AMD EPYC), summing to 30 min.", "Together these used 30 vCPU-hours.", "These runs were for 4 cuts of its faces together."]}}